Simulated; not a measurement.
{"formula": "W3Ni2Ir2", "space_group": "Cmmm", "property": "plasma frequency and Fermi velocity", "method": {"name": "r²SCAN", "program": "The DFT code and BoltzTraP2 26.3.1", "known_error": "In our tests on 28 metals, its plasma frequencies missed the measured ones by 13% in the median and were mostly too high, most of all in the magnets Fe and FeSn, at 1.7 and 2.6 times the measured."}, "notes": ["BoltzTraP2 interpolated the bands from 2475 irreducible k-points. The sums over the Fermi surface are at 300 K, without spin–orbit coupling. The plasma frequency is Drude's, unscreened. All electrons are taken to have one mean free path λ, which isn't calculated. Correlations that make electrons heavier are left out."], "values": {"plasma_frequency_eV": 5.2, "rms_fermi_velocity_1e5_m_per_s": 5.12, "resistivity_times_mean_free_path_1e-16_ohm_m2": 10.0, "lowest_plasma_frequency_eV": 3.05, "highest_plasma_frequency_eV": 6.57, "resistivity_times_mean_free_path_along_best_axis_1e-16_ohm_m2": 6.4, "resistivity_times_mean_free_path_along_worst_axis_1e-16_ohm_m2": 28.4}, "structure": {"cell": {"a": 3.937, "b": 18.024, "c": 2.704}, "sites": [["W", "2a", 0, 0, 0], ["W", "4i", 0, 0.1558, 0], ["Ni", "4j", 0, 0.2839, 0.5], ["Ir", "4j", 0, 0.4238, 0.5]], "relaxed_in": "r²SCAN", "starting_structure": "a calculated one from the Alexandria database"}, "ground_state": {"method": "r²SCAN", "program": "dft", "energy_above_hull_meV_per_atom": 68, "magnetic_order": "none"}, "notes_on_the_results": {"notes": ["The plasma frequency is 6.57 eV along c, 5.36 along a and 3.05 along b, with a root mean square of 5.20. On their own k-mesh, these sums have 0.54 states per eV and atom at the Fermi level.", "The resistivity times λ is 6.40 × 10⁻¹⁶ Ω m² along c, 9.28 along a and 28.4 along b, with a harmonic mean of 10.0."]}, "run_times": {"this_property": ["r²SCAN single point with band energies (7 atoms, 512 k-points, bands at 146 k-points): 19 s on 4 vCPUs (Intel Xeon).", "r²SCAN single point with band energies, 7 runs (7 atoms, 512 k-points): from 10 s (bands at 320 k-points) to 17 s (bands at 1,237 k-points) on 16 vCPUs (AMD EPYC), summing to 94 s.", "BoltzTraP2, band interpolation and Boltzmann transport, 4 runs (7 atoms, 9 bands): from 7 s (146 irreducible k-points) to 41 s (2,475 irreducible k-points) on 4 vCPUs (AMD EPYC), summing to 66 s.", "Together these used 31 vCPU-minutes."]}}